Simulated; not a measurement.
{"formula": "Y12Rh6In", "space_group": "Im-3", "property": "orbital make-up of the electronic states", "method": {"name": "r²SCAN, with Löwdin's projections of the states", "program": "our DFT code", "known_error": "In our tests on 61 crystals, our DFT code and VASP agreed within 0.05 eV on a centre and 1 point on a share nine times in ten, but another choice of orbitals often changes a share by 10 to 60% of itself, and typically moves a centre by 0.1 eV, or by 0.3 for an early metal's d and 0.7 for a metal's p."}, "notes": ["Our DFT code projects the states on free atoms' orbitals, made orthogonal by Löwdin's method, and our own script averages over energy, so counts and shares are approximate.", "A shell's centre is the mean energy of the middle 80% of its filled states, over all its element's atoms, and its marks are the means around their 10% and 90% points. Its count includes its share of the bonds, so a formally empty shell has one too.", "Energies are from the Fermi level, and states are counted down to −12 eV, or −17 for Y 4d, In 5s and In 5p. A shell may have gaps between its marks, so its centre is a mean and needn't be a level. Weight in a distant band can pull a mark far out, and the centre too.", "Densities of states are of both spins, and are converged to about 5%, except beside narrow peaks and in dips. Those at the Fermi level are averaged over about 0.1 eV, so beside a steep edge they take in its tail.", "The rest of the states lies in shells that aren't named, such as most elements' outer s, or in no orbital, as between the atoms. Most metals' empty p shells aren't projected on, so their neighbours' counts and shares take in part of that weight.", "The d shell of Y is wide enough to take in part of the neighbours' states, so its weight in the filled states and at the Fermi level can be too high.", "These states are calculated without spin–orbit coupling, which would split In 5p."], "structure": {"cell": {"a": 9.897}, "sites": [["Y", "24g", 0, 0.1923, 0.3007], ["Rh", "12e", 0.1261, 0, 0.5], ["In", "2a", 0, 0, 0]], "relaxed_in": "r²SCAN", "starting_structure": "a calculated one from the Alexandria database"}, "values": {"filled_shells": {"Y 4d": {"electrons_per_atom": 1.9, "centre_eV": -1.64, "lower_mark_eV": -3.5, "upper_mark_eV": -0.2}, "Rh 4d": {"electrons_per_atom": 8.4, "centre_eV": -2.55, "lower_mark_eV": -3.6, "upper_mark_eV": -1.2}, "In 5s": {"electrons_per_atom": 1.2, "centre_eV": -5.36, "lower_mark_eV": -5.9, "upper_mark_eV": -3.0}, "In 5p": {"electrons_per_atom": 2.7, "centre_eV": -1.35, "lower_mark_eV": -3.2, "upper_mark_eV": -0.2}}, "states_at_the_fermi_level_per_eV_per_atom": 0.67, "mean_states_per_eV_per_atom_in_ranges_from_the_fermi_level": {"−1.5 to 0 eV": 0.83, "−0.3 to 0 eV": 0.99, "0 to 0.3 eV": 0.49, "0 to 1.5 eV": 0.87}, "shares_at_the_fermi_level_percent": {"Y 4d": 56, "Rh 4d": 17, "In 5p": 9, "the rest": 17}, "states_at_the_fermi_level_per_eV_per_atom_of_its_element": {"Y 4d": 0.6, "Rh 4d": 0.37, "In 5s": 0.013, "In 5p": 1.1}}, "ground_state": {"method": "r²SCAN", "program": "our DFT code", "energy_above_hull_meV_per_atom": 69, "magnetic_order": "none"}, "notes_on_the_results": {"notes": ["Within 1.5 eV of the Fermi level the density of states, per eV and atom and averaged over about 0.1 eV, is highest (1.52) at +1.35 eV. Within 1.5 eV of the Fermi level it is lowest (0.33) at +0.15 eV."]}, "run_times": {"this_property": ["Our DFT code, r²SCAN single point with density of states (19 atoms, 5×5×5 k-mesh, 10×10×10 k-mesh for the density of states): 52 s on 16 vCPUs (Intel Xeon)."]}}